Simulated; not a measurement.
{"formula": "CrSiF6", "space_group": "P-1", "property": "surface energy and band edges", "of": {"face": "(0 1 0)", "termination": "F, with 2 F at 1.06 Å beneath it as cut"}, "method": {"name": "r²SCAN+U (U = 1 eV on Cr) on a slab, with HSE06 for the band edges that are marked so", "program": "dft", "known_error": "Magnets with a gap are untested, and on ten faces of other crystals ionisation energies were on average 0.8 eV too low in r²SCAN and 0.4 eV off in HSE06, and up to 1.7 and 1.1 too low. No slab in those tests had a U."}, "notes": ["The slab was started in the crystal's magnetic order, and no other was tried at the face.", "The moments are sizes, for each element's outermost atoms, however deep those lie. Each is within a sphere whose radius is about 0.4 of its atom's shortest bond, so a change in that bond at the face changes the value by that alone.", "The cut breaks 8.0 Cr–F (2.34 Å) bonds per nm², for the two new faces together.", "In the slab's middle, the orbitals that have a U started from the crystal's own filling. Near its faces they went on from a thinner slab's, which had started from that too. The free atoms were slightly shaken. The outer ions' other fillings weren't searched, and one may lie lower.", "The slab is bare and stoichiometric. A learned potential (PET-OMat) chose its cut and starting positions, from which r²SCAN+U relaxed it, with its middle held. A reconstruction may have been missed.", "The remaining notes are on the crystal's structure and ground state.", "In our tests on five chlorides and bromides, the gap in r²SCAN with a U was up to 1.5 eV too narrow. We have tested no fluoride, whose gap may be several eV too narrow.", "r²SCAN+U can choose the wrong magnetic order, or give one to a crystal that really has none."], "caution": "Some of these results are doubtful; see the notes after them.", "values": {"surface_energy_J_per_m2": 0.2, "ionisation_energy_eV": 6.27, "electron_affinity_eV": 4.23, "ionisation_energy_hse06_eV": 7.29, "electron_affinity_hse06_eV": 3.14, "gap_at_face_eV": 2.05, "tensile_surface_stress_averaged_over_directions_N_per_m": 0.4, "outer_atoms_move_out_from_slab_middle_A": {"F": -0.04}, "moment_within_spheres_of_topmost_atoms_μB": {"Cr": 3.13}, "their_moment_within_spheres_in_the_crystal_μB": {"Cr": 3.19}}, "structure": {"cell": {"a": 4.834, "b": 5.013, "c": 5.143, "alpha": 63.45, "beta": 89.63, "gamma": 61.05}, "sites": [["Cr", "1a", 0, 0, 0], ["Si", "1f", 0.5, 0, 0.5], ["F", "2i", 0.1585, 0.1215, 0.2668], ["F", "2i", 0.2664, 0.1283, 0.7222], ["F", "2i", 0.4265, 0.4043, 0.2934]], "relaxed_in": "r²SCAN+U (U = 1 eV on Cr)", "starting_structure": "a calculated one from the Alexandria database", "slab": {"atoms": 40, "thickness_A": 18.9, "surface_cell": {"a": 4.83, "b": 5.14, "gamma": 90.4}}}, "ground_state": {"method": "r²SCAN+U", "program": "dft", "energy_above_hull_meV_per_atom": 0, "magnetic_order": "ferromagnetic", "kind_of_order_is_decided_in_this_method": false}, "notes_on_the_results": {"notes": ["In HSE06 the crystal and the slab may have their open shells in different states, so its band edges are less sure.", "The remaining notes are on the crystal's structure and ground state.", "The lowest calculated mixture of competing phases rests on the fitted energy of Cr, with which that metal's compounds are usually off by 0.1 eV for each of its atoms, and seldom by over 0.3. Alloys and other metal-rich compounds of Cr are left out in r²SCAN+U, and one of them might lower the mixture.", "The magnetic order is undecided, since the lowest states are too close to rank with confidence.", "The gap depends on the order: in r²SCAN+U and on the same k-points, another state, with opposed spins and no net moment, has a gap that is 0.07 eV wider."]}, "run_times": {"this_property": ["The learned potential PET-OMat, first guess at the structure, which DFT may not use (8 atoms): 8 s on 4 vCPUs (AMD EPYC).", "The learned potential PET-OMat, screening and relaxations of candidate slabs, 3 runs (at most 96 atoms): from 48 s (1 face) to 3.0 min (14 faces) on 16 vCPUs, summing to 5.0 min.", "r²SCAN+U relaxation in a fixed cell, 8 runs (spin-polarised): from 12 s (8 atoms, 140 k-points, 5 steps) to 85 s (40 atoms, 16 k-points, cell with vacuum, 6 steps) on 16 vCPUs, summing to 5.5 min.", "r²SCAN+U single point, 4 runs (spin-polarised): from 13 s (8 atoms, 112 k-points) to 55 s (24 atoms, 9 k-points, cell with vacuum) on 4 vCPUs (Intel Xeon), summing to 1.7 min.", "r²SCAN+U single point, 6 runs (spin-polarised, cell with vacuum): from 17 s (24 atoms, 9 k-points) to 1.9 min (40 atoms, 20 k-points) on 16 vCPUs (Intel Xeon), summing to 4.6 min.", "r²SCAN+U single point with band energies, 2 runs (40 atoms, bands at 38 k-points, spin-polarised, cell with vacuum): 87 s (16 k-points) and 2.0 min (20 k-points) on 16 vCPUs (Intel Xeon).", "r²SCAN+U single point with band energies (8 atoms, 80 k-points, bands at 1 k-point, spin-polarised): 13 s on 4 vCPUs (Intel Xeon).", "HSE06 single point with band energies (8 atoms, 80 k-points, bands at 2 k-points, spin-polarised): 21 s on 16 vCPUs (Intel Xeon).", "HSE06 single point, 2 runs (24 atoms, 9 k-points, spin-polarised, cell with vacuum): 7.6 to 11 min each on 16 vCPUs.", "Together these used 10 vCPU-hours.", "These runs were for 3 cuts of its faces together."]}}